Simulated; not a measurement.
{"formula": "CdGaSbS", "space_group": "R3m", "property": "point defect", "of": {"defect": "Cd vacancy"}, "method": {"name": "DD-RSH-CAM supercell at one k-point, with the atoms held where r²SCAN+rVV10 left them after a search in PBEsol, and corrected for its size", "program": "VASP 6.6.1, with our DFT code for the band gap and the permittivities, and pydefect 0.10.1 for the correction", "known_error": "This sort of defect wasn't checked systematically, but donors' levels deeper than 0.1 eV were 0.4 eV from measured ones on average, and anion vacancies' 0.2 eV."}, "notes": ["Charges from +2 to −2 were calculated, in a supercell of 48 atoms whose images lie 11.2 Å apart. There, at one mean-value k-point, away from Γ, VASP relaxed 21 defect structures with PBEsol, and then, with r²SCAN+rVV10, the best at each charge that the defect held. A relaxation stops, often at its first step in the second functional, once it is predicted to gain under 4 meV more in the first or 8 meV in the second, and that gain is counted. One that runs out of steps may have up to 50 meV left. The size correction (after Kumagai and Oba) uses a static permittivity of 11.7 to 12.4 by axis.", "At a charge of 0 or above, the vacancy's holes can bond the anions around it in many ways. So further starting structures brought those anions together, or moved one towards the empty site. The most promising new structures, if any, were also relaxed in r²SCAN+rVV10, and count where it finds them clearly lower. A still lower one isn't ruled out.", "A shallow level's depth isn't the hybrid's own, since the model takes its mass and permittivity from the study in r²SCAN.", "The remaining notes are on the crystal's structure and ground state.", "Without spin–orbit coupling, a narrow gap in r²SCAN+rVV10 of a compound of Sb, Te, Hg or Tl can be too wide as well as too narrow.", "With spin–orbit coupling a gap in r²SCAN+rVV10 is usually too narrow, so it needn't be nearer the real one than the gap without."], "caution": "Some of these results are doubtful; see the notes after them.", "values": {"host_band_gap_eV": 1.01, "stable_charges": [0, -1, -2], "transition_levels": [{"charges": "0/-1", "above_valence_band_eV": 0.03, "below_conduction_band_eV": 0.99, "kind": "shallow acceptor"}, {"charges": "-1/-2", "above_valence_band_eV": 0.12, "below_conduction_band_eV": 0.89, "kind": "shallow acceptor"}]}, "structure": {"cell": {"a": 4.239, "c": 20.65}, "sites": [["Cd", "3a", 0, 0, 0], ["Ga", "3a", 0, 0, 0.489], ["Sb", "3a", 0, 0, 0.8655], ["S", "3a", 0, 0, 0.3762]], "relaxed_in": "r²SCAN+rVV10", "starting_structure": "a calculated one, made by putting other elements into a structure from the Materials Project or the Crystallography Open Database and relaxing it with the learned potential PET-OMat"}, "ground_state": {"method": "r²SCAN+rVV10", "program": "our DFT code", "energy_above_hull_meV_per_atom": 14, "magnetic_order": "none"}, "repeats": [{"of": "the study of a defect in DD-RSH-CAM", "report": ["Our DFT code repeated one DD-RSH-CAM run for each charge that counts, on the structure that was picked from VASP's runs, with its own PAW files. Counting from the valence-band top, it has (0/−1) shallow, about 0.029 eV from the valence-band top by a hydrogen-like model (shallow, about 0.029 eV from the valence-band top by a hydrogen-like model); (−1/−2) shallow, about 0.12 eV from the valence-band top by a hydrogen-like model (shallow, about 0.12 eV from the valence-band top by a hydrogen-like model). VASP's values are in brackets. Any hydrogen-like estimate comes from our DFT code's own mass. The gap, the step from the supercell's k-point to the true valence-band top and the permittivity weren't repeated. Our DFT code's orbitals weren't examined, so VASP's runs decide which states count. A shallow level is a hydrogen-like estimate, and the search for a deeper state wasn't repeated.", "VASP finds no donor level, and the states that our DFT code repeated give none.", "The repeat doesn't remove any doubt that the notes give."], "run_times": {"this_calculation": ["Our DFT code, DD-RSH-CAM single point, 2 runs (1 k-point): 2.6 min (48 atoms) and 11 min (47 atoms, charged cell) on 16 vCPUs.", "pydefect, finite-size charge corrections: 2 s on 4 vCPUs (AMD EPYC).", "Our DFT code, r²SCAN+rVV10 single point with band energies (4 atoms, 196 k-points, bands at 26 k-points): 11 s on 4 vCPUs (Intel Xeon).", "Together these used 3.7 vCPU-hours."]}}], "notes_on_the_results": {"notes": ["VASP then ran DD-RSH-CAM on two of the defect's structures and on the perfect cell, with the atoms held. Those are the states that were stable in r²SCAN or might become so, and the hybrid hasn't tested any other charge. The valence-band top is the perfect cell's highest level, moved by r²SCAN's step from its k-point to the true top, and the gap of 1.0 eV is DD-RSH-CAM's by our DFT code. These values leave out spin–orbit coupling, which narrows the ground state's gap by 0.20 eV. DD-RSH-CAM's share of exact exchange falls from 100% at short range to 11% at long range, which is the inverse of the crystal's electronic permittivity, and is half way between at 0.4 Å.", "As the Fermi level rises through the gap, the defect's charge goes from 0 to −1, then −2. (0/−1) is shallow: no deeper state of its hole was found, and a hydrogen-like model with a calculated band mass of 0.32 free-electron masses binds it by roughly 0.029 eV. (−1/−2) is shallow: no deeper state of its hole was found, and a hydrogen-like model with a calculated band mass of 0.32 free-electron masses binds it by roughly 0.12 eV. No positive state was found to be stable in the gap.", "Counting from the valence-band top, the study from r²SCAN+rVV10's energies, in HSE06's gap of 0.9 eV, has (0/−1) shallow, about 0.029 eV from the valence-band top by a hydrogen-like model; (−1/−2) shallow, about 0.12 eV from the valence-band top by a hydrogen-like model.", "At a charge of −2, its 3 nearest S (at first 2.60 Å away) move about 0.05 Å inwards, and its nearest Sb (at first 2.78 Å away) moves about 0.35 Å inwards.", "In DD-RSH-CAM some of the charge is in a band at a charge of −1, so that state is left out.", "These further numbers aren't settled. A state at a charge of −1 isn't counted, since some of the charge is in a band. If it is counted, then by DD-RSH-CAM's own states, at −1 and −2, (−1/−2) lies 0.23 eV above the valence-band top. The energy of so spread a hole depends on the cell. At its one k-point, the perfect crystal's highest filled level lies 0.41 eV below the valence-band top, and the hole gains up to 0.19 eV by exchange with itself."]}, "run_times": {"this_property": ["Our DFT code, r²SCAN DFPT permittivity and Born charges with their ground state (4 atoms, 392 k-points, further k-points of its own for the field's response): 37 s on 16 vCPUs (AMD EPYC).", "Our DFT code, RPA@r²SCAN dielectric matrix at one q-point with its ground state (4 atoms, 4 k-points, 961 empty bands, 150 eV screening cutoff): 4 s on 16 vCPUs (AMD EPYC).", "Our DFT code, DD-RSH-CAM single point (4 atoms, 196 k-points): 41 s on 16 vCPUs (AMD EPYC).", "Our DFT code, DD-RSH-CAM's screened stand-in single point with band energies (4 atoms, 196 k-points, bands at 1 k-point): 23 s on 16 vCPUs (AMD EPYC).", "Our DFT code, r²SCAN single point, 2 runs (4 atoms): 6 s (108 k-points) and 8 s (392 k-points) on 4 vCPUs (AMD EPYC).", "Our DFT code, r²SCAN single point with band energies, 4 runs (4 atoms): from 5 s (196 k-points, bands at 4 k-points) to 13 s (242 k-points, bands at 150 k-points) on 4 vCPUs (AMD EPYC), summing to 32 s.", "Our DFT code, HSE06 single point with band energies (4 atoms, 196 k-points, bands at 1 k-point): 36 s on 16 vCPUs (AMD EPYC).", "Our DFT code, r²SCAN DFPT Γ-point phonons, permittivity and Born charges with their ground state (4 atoms, 392 k-points, further k-points of its own for the field's response): 1.7 min on 4 vCPUs (AMD EPYC).", "pydefect, finite-size charge corrections, 18 runs: 1 to 3 s each on 4 vCPUs, summing to 39 s.", "Its runs, timed or not, include those on the perfect crystal, and the semilocal search for the defect's structures."]}}